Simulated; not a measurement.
{"material": "amorphous SiO₂/largely crystalline HfO₂ with an oxide layer of 75% Sr and 25% Ca", "family": "dipole layers between amorphous silica and largely crystalline hafnia", "design": {"dopant": "Sr", "codopant": "Ca", "share": 25}, "added_cations_1e14_per_cm2": {"Ca": 1.81, "Sr": 5.44}, "method": "Learned potentials made this structure. NEP89 quenched the two films, and PET-MAD relaxed them, and then, with every mass set to 25 u, melted the middle of the stack at 5000 K, held it at 3200 K for 4.5 ps, cooled it to 1400 K in 9 ps and then to 100 K, and relaxed it. r²SCAN at 500 eV (PAW, Γ point, dipole correction) then relaxed it for up to 12 steps, towards 0.12 eV/Å. Atoms tagged 0 stayed where the potentials put them, and those tagged 2 moved as one body. The undoped stacks' and crystalline oxides' values were calculated beforehand in the DFT code, with the same PAW files. A threshold shift is the vacuum step of a blank, which is the same stack with a layer of HfO₂, less this stack's.", "check_against_measurements": "This method missed its check: for six elements, differences between mean shifts were 0.32 V off, where 0.25 was allowed and predicting no change gives 0.44. That supports a large change's direction, and not its size. The other quantities are unchecked. No measured shift was compared for Ca. Measured with Sr alone, in other stacks: the most negative of five caps of unknown dose (Kirsch et al., Applied Physics Letters, 2008), whose shifts were 0.25 to 0.6 V in size (Sivasubramani et al., VLSI Symposium 2007).", "limits": "There is no silicon channel, gate metal or fixed charge, and the layer was put at the interface by hand. The potentials have no explicit long-range electrostatics. PET-MAD's energies favour large dipoles more than r²SCAN's do, so it probably exaggerates differences between layers. The slab's free faces can set its gap. The melt's height is fixed by an assumed volume for each oxide, which the added thickness mostly repeats.", "note": "This is one small glass. Its step scatters from glass to glass by 0.6 to 1.2 V, depending on the layer, so only the mean of many is a prediction. A state's shares are as the DFT code divides it among the atoms, and another division would give other shares.", "zero_of_the_shifts": "The blank only adds HfO₂ to HfO₂, which should shift nothing, yet its vacuum step lies 0.26 ± 0.05 V from that of the stack with no layer, for an unknown cause. So the zero of these shifts is unsure by about that much, and those from the blank were mostly more negative than the measured ones.", "threshold_shift_of_all_cells_V": {"mean": -1.085, "standard_error": 0.088, "cells": 127, "mean_from_the_stack_with_no_layer": -0.816}, "r2SCAN": {"vacuum_step_hafnia_less_silica_eV": -0.442, "slab_gap_eV": 4.496, "highest_filled_state_shares": {"O": 0.95, "Si": 0.0, "Hf": 0.04, "Sr": 0.0, "Ca": 0.0}, "lowest_empty_state_shares": {"O": 0.42, "Si": 0.01, "Hf": 0.57, "Sr": 0.01, "Ca": 0.0}, "threshold_shift_V": -0.953, "largest_force_left_eV_per_angstrom": 0.102, "dopants": {"Ca": {"effective_coordination_number": 4.37, "oxygen_bond_angstrom": 2.295, "share_of_its_oxygens_on_Si": 0.78, "share_of_its_oxygens_on_Hf": 0.33}, "Sr": {"effective_coordination_number": 5.27, "oxygen_bond_angstrom": 2.581, "share_of_its_oxygens_on_Si": 0.54, "share_of_its_oxygens_on_Hf": 0.64}}, "Si_O_Si_bridges": 42, "oxygens_on_one_Si": 13, "O_O_bonds": 0}, "structure_from_the_learned_potentials": {"cell_angstrom": [10.5, 10.5, 29.0], "elements": "O O Si O Si O O O O O Si Si O O O O O O O Si O O Si O O O O O Si O O O O Si O Si O Si O O Si O O O Si O O O Si O Si Si Si Si Si O O O O O O O O O Si Si Si Si O Si O Si O O O Hf O O O O O O O Hf Hf O O O O O Hf Hf O O O O O O Hf Hf O O Hf O Hf O O Hf Hf O Hf Hf O O Hf O Hf O O Hf O O O O O O Hf O Hf O O Hf O O O Hf O Hf Hf O O Hf Hf O Sr Sr Sr Sr O O Ca O Ca Sr O O O Sr O O", "tags": "1110110010000111110001001100101010111010100110110100000000110000011111112122121211122221112122111121111112211221122212222121222211221112112221121111111111111111", "positions_angstrom": [[4.782, 4.419, 13.89], [10.35, 4.188, 9.507], [2.354, 0.432, 9.431], [2.556, 7.418, 8.69], [1.682, 1.759, 11.913], [7.805, 6.892, 16.337], [2.048, 0.667, 7.863], [3.734, 3.728, 5.93], [1.622, 9.536, 9.859], [0.396, 8.59, 7.646], [4.088, 7.032, 8.34], [5.14, 9.681, 6.811], [4.251, 5.845, 7.253], [3.17, 2.09, 12.42], [7.596, 0.581, 12.961], [9.051, 4.482, 11.699], [0.058, 7.635, 10.011], [10.194, 7.615, 12.625], [7.866, 5.01, 7.541], [4.957, 4.532, 6.614], [5.914, 10.472, 8.013], [8.417, 10.44, 8.943], [1.022, 4.642, 8.504], [4.654, 8.32, 7.55], [6.905, 0.996, 10.598], [6.489, 9.065, 10.257], [7.579, 8.41, 7.842], [7.849, 2.363, 8.28], [10.01, 3.427, 10.908], [9.134, 9.117, 5.769], [0.716, 3.167, 11.981], [1.551, 3.405, 7.592], [7.165, 4.367, 9.901], [1.189, 8.236, 8.994], [1.096, 0.465, 12.638], [9.448, 7.849, 11.229], [8.3, 6.78, 10.748], [7.139, 3.821, 8.36], [2.796, 6.54, 11.722], [9.204, 5.132, 5.398], [5.471, 4.354, 12.494], [6.347, 9.361, 5.736], [3.873, 10.435, 6.138], [2.311, 4.973, 9.538], [7.07, 10.015, 11.563], [7.524, 7.031, 5.654], [6.597, 5.5, 12.207], [1.68, 1.658, 10.25], [2.306, 0.413, 6.28], [3.828, 0.224, 10.001], [7.704, 5.474, 5.992], [7.001, 9.549, 8.836], [0.225, 5.644, 5.785], [2.143, 3.384, 6.05], [7.676, 8.526, 6.216], [5.615, 3.677, 7.831], [6.231, 4.824, 5.586], [2.024, 1.841, 5.546], [4.6, 6.474, 9.758], [9.286, 2.04, 10.516], [0.423, 7.21, 5.329], [0.58, 5.734, 7.379], [1.295, 9.807, 5.614], [1.266, 4.502, 5.221], [0.193, 8.676, 6.054], [3.433, 5.613, 10.598], [7.773, 5.317, 11.099], [8.154, 1.386, 9.574], [8.609, 9.277, 11.569], [9.151, 6.052, 16.699], [6.325, 2.931, 12.365], [7.216, 2.118, 13.555], [9.16, 6.884, 21.944], [6.058, 1.717, 14.646], [7.41, 9.637, 23.718], [5.663, 8.348, 23.338], [0.398, 3.339, 19.0], [2.165, 4.364, 21.755], [7.779, 9.844, 15.515], [3.914, 1.954, 23.777], [9.858, 1.229, 17.564], [1.776, 8.637, 15.707], [5.259, 5.058, 17.726], [9.167, 3.105, 23.343], [0.412, 0.52, 22.244], [5.668, 4.356, 21.758], [0.416, 1.954, 23.772], [5.453, 10.103, 17.621], [0.473, 0.564, 19.996], [5.532, 8.515, 15.566], [9.161, 8.349, 23.337], [9.03, 0.694, 19.262], [3.908, 9.638, 23.712], [7.412, 7.196, 23.765], [8.832, 4.614, 17.412], [3.926, 0.372, 20.158], [3.876, 5.365, 20.178], [5.78, 9.563, 12.544], [7.412, 5.765, 22.238], [9.124, 4.284, 19.475], [7.155, 0.262, 20.107], [3.658, 7.473, 16.976], [5.465, 9.634, 19.6], [10.042, 6.925, 17.768], [2.177, 9.567, 19.711], [3.909, 7.198, 23.764], [3.912, 4.393, 23.71], [2.01, 4.523, 19.589], [1.397, 1.789, 17.997], [0.408, 9.639, 23.709], [3.911, 5.767, 22.238], [7.088, 8.695, 17.023], [0.686, 8.309, 19.795], [7.416, 1.952, 23.779], [3.913, 0.52, 22.25], [0.414, 4.395, 23.706], [3.546, 9.4, 16.411], [5.666, 9.607, 21.76], [2.163, 6.886, 21.94], [5.667, 3.102, 23.345], [2.165, 1.634, 21.956], [1.469, 2.432, 16.188], [5.662, 6.88, 21.948], [6.087, 7.817, 18.708], [2.16, 9.61, 21.754], [9.165, 4.359, 21.755], [2.165, 3.106, 23.34], [5.665, 1.631, 21.963], [6.039, 10.182, 14.476], [2.926, 2.889, 18.848], [9.163, 1.635, 21.959], [7.414, 0.517, 22.251], [0.235, 5.639, 20.148], [8.152, 2.58, 19.429], [2.29, 5.798, 18.133], [2.161, 8.35, 23.334], [3.739, 8.346, 19.646], [4.423, 6.547, 18.637], [0.411, 5.769, 22.233], [7.417, 4.393, 23.713], [9.156, 9.61, 21.758], [9.437, 7.539, 19.584], [1.658, 6.74, 16.426], [0.413, 7.199, 23.76], [5.145, 6.059, 15.5], [3.568, 2.481, 14.805], [9.873, 9.801, 13.866], [0.945, 5.636, 13.223], [10.292, 5.82, 15.549], [2.515, 5.788, 15.038], [4.76, 2.056, 10.741], [8.012, 5.935, 19.944], [9.701, 2.968, 16.007], [5.381, 3.225, 19.433], [4.008, 10.493, 14.817], [8.507, 2.786, 14.156], [4.387, 4.372, 11.213], [3.3, 9.094, 11.952], [2.406, 10.439, 17.833], [8.565, 9.154, 18.564]]}, "structure_after_r2SCAN": {"cell_angstrom": [10.5, 10.5, 29.0], "elements": "O O Si O Si O O O O O Si Si O O O O O O O Si O O Si O O O O O Si O O O O Si O Si O Si O O Si O O O Si O O O Si O Si Si Si Si Si O O O O O O O O O Si Si Si Si O Si O Si O O O Hf O O O O O O O Hf Hf O O O O O Hf Hf O O O O O O Hf Hf O O Hf O Hf O O Hf Hf O Hf Hf O O Hf O Hf O O Hf O O O O O O Hf O Hf O O Hf O O O Hf O Hf Hf O O Hf Hf O Sr Sr Sr Sr O O Ca O Ca Sr O O O Sr O O", "tags": "1110110010000111110001001100101010111010100110110100000000110000011111112122121211122221112122111121111112211221122212222121222211221112112221121111111111111111", "positions_angstrom": [[4.726, 4.352, 13.819], [10.34, 4.166, 9.49], [2.326, 0.413, 9.431], [2.556, 7.418, 8.69], [1.639, 1.743, 11.879], [7.625, 6.822, 16.123], [2.048, 0.667, 7.863], [3.734, 3.728, 5.93], [1.571, 9.539, 9.86], [0.396, 8.59, 7.646], [4.088, 7.032, 8.34], [5.14, 9.681, 6.811], [4.251, 5.845, 7.253], [3.126, 2.082, 12.37], [7.487, 0.559, 12.91], [9.039, 4.485, 11.677], [0.036, 7.62, 9.984], [10.196, 7.636, 12.587], [7.866, 5.01, 7.541], [4.957, 4.532, 6.614], [5.914, 10.472, 8.013], [8.421, 10.433, 8.928], [1.022, 4.642, 8.504], [4.654, 8.32, 7.55], [6.858, 0.964, 10.539], [6.493, 9.021, 10.232], [7.579, 8.41, 7.842], [7.849, 2.363, 8.28], [9.97, 3.41, 10.885], [9.134, 9.117, 5.769], [0.665, 3.133, 11.964], [1.551, 3.405, 7.592], [7.156, 4.373, 9.891], [1.189, 8.236, 8.994], [1.074, 0.428, 12.585], [9.427, 7.866, 11.205], [8.279, 6.781, 10.755], [7.139, 3.821, 8.36], [2.772, 6.547, 11.71], [9.204, 5.132, 5.398], [5.425, 4.314, 12.431], [6.347, 9.361, 5.736], [3.873, 10.435, 6.138], [2.287, 4.985, 9.535], [7.02, 9.99, 11.534], [7.524, 7.031, 5.654], [6.565, 5.46, 12.196], [1.643, 1.653, 10.218], [2.306, 0.413, 6.28], [3.792, 0.196, 9.998], [7.704, 5.474, 5.992], [7.001, 9.549, 8.836], [0.225, 5.644, 5.785], [2.143, 3.384, 6.05], [7.676, 8.526, 6.216], [5.615, 3.677, 7.831], [6.231, 4.824, 5.586], [2.024, 1.841, 5.546], [4.594, 6.463, 9.749], [9.245, 2.026, 10.518], [0.423, 7.21, 5.329], [0.58, 5.734, 7.379], [1.295, 9.807, 5.614], [1.266, 4.502, 5.221], [0.193, 8.676, 6.054], [3.415, 5.63, 10.588], [7.749, 5.318, 11.095], [8.13, 1.37, 9.564], [8.576, 9.277, 11.558], [8.977, 5.985, 16.482], [6.241, 2.883, 12.273], [7.098, 2.087, 13.487], [8.91, 6.745, 21.709], [5.94, 1.692, 14.579], [7.161, 9.497, 23.482], [5.413, 8.208, 23.103], [0.162, 3.244, 18.699], [1.915, 4.225, 21.519], [7.632, 9.775, 15.4], [3.665, 1.815, 23.541], [9.635, 1.087, 17.336], [1.64, 8.488, 15.362], [5.047, 4.946, 17.527], [8.917, 2.966, 23.107], [0.162, 0.381, 22.008], [5.419, 4.216, 21.522], [0.166, 1.815, 23.536], [5.246, 10.029, 17.404], [0.248, 0.454, 19.752], [5.352, 8.45, 15.38], [8.911, 8.209, 23.101], [8.798, 0.576, 19.031], [3.658, 9.499, 23.477], [7.162, 7.057, 23.529], [8.628, 4.561, 17.198], [3.673, 0.248, 19.918], [3.637, 5.226, 19.947], [5.698, 9.53, 12.463], [7.162, 5.626, 22.002], [8.89, 4.169, 19.25], [6.908, 0.146, 19.867], [3.465, 7.351, 16.741], [5.219, 9.528, 19.378], [9.86, 6.858, 17.548], [1.942, 9.431, 19.48], [3.66, 7.059, 23.528], [3.662, 4.254, 23.474], [1.772, 4.392, 19.36], [1.178, 1.639, 17.789], [0.158, 9.5, 23.473], [3.661, 5.628, 22.002], [6.908, 8.6, 16.862], [0.445, 8.19, 19.628], [7.167, 1.813, 23.544], [3.663, 0.381, 22.015], [0.164, 4.256, 23.47], [3.37, 9.282, 16.176], [5.416, 9.467, 21.524], [1.913, 6.747, 21.705], [5.417, 2.963, 23.109], [1.915, 1.495, 21.72], [1.27, 2.276, 15.988], [5.412, 6.741, 21.712], [5.851, 7.72, 18.484], [1.91, 9.471, 21.519], [8.915, 4.22, 21.519], [1.916, 2.967, 23.105], [5.416, 1.492, 21.727], [5.91, 10.157, 14.375], [2.692, 2.758, 18.622], [8.913, 1.495, 21.723], [7.164, 0.378, 22.016], [-0.007, 5.514, 19.907], [7.927, 2.465, 19.179], [2.072, 5.701, 17.933], [1.912, 8.211, 23.098], [3.495, 8.217, 19.415], [4.186, 6.426, 18.431], [0.162, 5.63, 21.997], [7.167, 4.253, 23.477], [8.907, 9.47, 21.522], [9.215, 7.408, 19.388], [1.502, 6.591, 16.2], [0.163, 7.06, 23.524], [5.125, 5.995, 15.362], [3.431, 2.506, 14.76], [9.9, 9.715, 13.927], [0.855, 5.58, 13.061], [10.113, 5.74, 15.333], [2.355, 5.512, 14.919], [4.7, 2.032, 10.682], [7.769, 5.814, 19.703], [9.545, 2.918, 15.873], [5.153, 3.088, 19.225], [3.835, 10.416, 14.602], [8.369, 2.811, 14.044], [4.348, 4.364, 11.161], [3.101, 9.184, 12.137], [2.175, 10.279, 17.581], [8.358, 9.036, 18.363]]}, "run_times": ["melt and quench of 2 cells with the learned potential PET-MAD, 64 runs (160 atoms): 2,532 to 5,174 s each on 4 vCPUs (AMD EPYC, Intel Xeon).", "r²SCAN relaxation, 127 runs (160 atoms): 103 to 1,049 s each on 16 vCPUs (AMD EPYC, Intel Xeon).", "HSE06 single point, 4 runs (160 atoms): 415 to 643 s each on 16 vCPUs (AMD EPYC)."]}